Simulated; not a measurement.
{"formula": "Ac2ScInO6", "space_group": "P2_1/c", "property": "electric field gradients and quadrupole couplings", "method": {"name": "r²SCAN", "program": "dft", "known_error": "In our tests on 74 crystals, 83 quadrupole couplings of various elements lay typically 10% from the measured ones, and within 25% four times in five, though small ones can be far off."}, "notes": ["The gradients are for atoms at rest. Vzz is the tensor's principal value of largest size. A coupling is the size of eQVzz/h, for the isotope's tabulated quadrupole moment Q (Stone, IAEA, INDC(NDS)-0833, 2021). A site's number counts its element's sites in the structure's order.", "Spin–orbit coupling is left out, which can move the gradients at and beside In. In our tests it moved some heavy elements' by next to nothing, and Bi's in Bi₂Se₃ by over half.", "We haven't compared a gradient at Ac with measurement, so the known error doesn't cover it.", "The remaining notes are on the crystal's structure and ground state.", "The gap in r²SCAN is typically 20 to 30% too narrow, by our tests."], "caution": "Some of these results are doubtful; see the notes after them.", "values": {"sites": {"Sc": {"Vzz_1e21_V_per_m2": 0.45, "asymmetry": 0.91, "isotope": "45Sc", "quadrupole_coupling_size_MHz": 2.41, "highest_NQR_line_MHz": 0.469}, "In": {"Vzz_1e21_V_per_m2": 1.2, "asymmetry": 0.7, "Vzz_axis": "at 52° to its shortest bond (to O)", "isotope": "115In", "quadrupole_coupling_size_MHz": 22.3, "highest_NQR_line_MHz": 3.57}, "Ac": {"Vzz_1e21_V_per_m2": -25.7, "asymmetry": 0.22}, "O1": {"Vzz_1e21_V_per_m2": 2.76, "asymmetry": 0.87, "isotope": "17O", "quadrupole_coupling_size_MHz": 1.71, "highest_NQR_line_MHz": 0.462}, "O2": {"Vzz_1e21_V_per_m2": 2.61, "asymmetry": 0.91, "isotope": "17O", "quadrupole_coupling_size_MHz": 1.61, "highest_NQR_line_MHz": 0.433}, "O3": {"Vzz_1e21_V_per_m2": 2.96, "asymmetry": 0.43, "isotope": "17O", "quadrupole_coupling_size_MHz": 1.83, "highest_NQR_line_MHz": 0.531}}}, "structure": {"cell": {"a": 5.842, "b": 5.912, "c": 10.135, "beta": 125.13}, "sites": [["Sc", "2a", 0, 0, 0], ["In", "2d", 0.5, 0, 0.5], ["Ac", "4e", 0.2414, 0.0377, 0.7502], ["O", "4e", 0.1593, 0.2144, 0.4529], ["O", "4e", 0.2403, 0.7066, 0.4546], ["O", "4e", 0.3317, 0.0256, 0.2459]], "relaxed_in": "r²SCAN", "starting_structure": "a calculated one from the Alexandria database"}, "ground_state": {"method": "r²SCAN", "program": "dft", "energy_above_hull_meV_per_atom": 0, "magnetic_order": "none"}, "notes_on_the_results": {"notes": ["By Löwdin's projections, In's p orbital along the axis of Vzz holds 0.41 electrons, and the two across it 0.42 each on average. These counts move charge from anions to cations, so they compare only between sites with like neighbours, and to about 0.03 electron. In our tests an imbalance of under 0.2 electron followed the gradient poorly.", "Where the asymmetry is near 1, Vzz's sign and axis say little."]}, "run_times": {"this_property": ["r²SCAN single point with electric field gradients (20 atoms, 150 k-points): 17 s on 16 vCPUs (Intel Xeon).", "r²SCAN single point (20 atoms, 150 k-points): 26 s on 16 vCPUs (Intel Xeon).", "Together these used 11 vCPU-minutes."]}}